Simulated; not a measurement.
{"formula": "Zr2NiIr", "space_group": "P2_1/m", "property": "plasma frequency and Fermi velocity", "method": {"name": "r²SCAN", "program": "The DFT code and BoltzTraP2 26.3.1", "known_error": "In our tests on 28 metals, its plasma frequencies missed the measured ones by 13% in the median and were mostly too high, most of all in the magnets Fe and FeSn, at 1.7 and 2.6 times the measured."}, "notes": ["BoltzTraP2 interpolated the bands from 2922 irreducible k-points. The sums over the Fermi surface are at 300 K, without spin–orbit coupling. The plasma frequency is Drude's, unscreened. All electrons are taken to have one mean free path λ, which isn't calculated. Correlations that make electrons heavier are left out."], "values": {"plasma_frequency_eV": 3.85, "rms_fermi_velocity_1e5_m_per_s": 3.62, "resistivity_times_mean_free_path_1e-16_ohm_m2": 13.1, "lowest_plasma_frequency_eV": 3.26, "highest_plasma_frequency_eV": 4.21, "resistivity_times_mean_free_path_along_best_axis_1e-16_ohm_m2": 11.5, "resistivity_times_mean_free_path_along_worst_axis_1e-16_ohm_m2": 17.2}, "structure": {"cell": {"a": 5.297, "b": 4.189, "c": 6.632, "beta": 107.61}, "sites": [["Zr", "2e", 0.213, 0.25, 0.4317], ["Zr", "2e", 0.2227, 0.25, 0.933], ["Ni", "2e", 0.6766, 0.25, 0.3008], ["Ir", "2e", 0.6743, 0.25, 0.7873]], "relaxed_in": "r²SCAN", "starting_structure": "a calculated one from the Open Quantum Materials Database"}, "ground_state": {"method": "r²SCAN", "program": "dft", "energy_above_hull_meV_per_atom": 0, "magnetic_order": "none"}, "notes_on_the_results": {"notes": ["The plasma frequency is 4.21 eV at 5° from c, 4.02 along b and 3.26 at 5° from the normal to the bc plane, with a root mean square of 3.85. On their own k-mesh, these sums have 0.76 states per eV and atom at the Fermi level.", "The resistivity times λ is 11.5 × 10⁻¹⁶ Ω m² at 8° from c, 12.0 along b and 17.2 at 8° from the normal to the bc plane, with a harmonic mean of 13.1."]}, "run_times": {"this_property": ["r²SCAN single point with band energies, 9 runs (8 atoms, 300 k-points): from 10 s (bands at 155 k-points) to 33 s (bands at 974 k-points) on 16 vCPUs (AMD EPYC), summing to 2.6 min.", "BoltzTraP2, band interpolation and Boltzmann transport, 4 runs (8 atoms, 5 bands): from 4 s (155 irreducible k-points) to 57 s (2,922 irreducible k-points) on 4 vCPUs (AMD EPYC), summing to 75 s.", "Together these used 46 vCPU-minutes."]}}